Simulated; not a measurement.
{"formula": "Y6CoAs2", "space_group": "Imm2", "property": "a calculation that gave no result", "of": {"calculation": "a calculation of field gradients", "settings": {"element": "As", "spin_orbit": false}}, "method": {"name": "a calculation of field gradients, for the crystal as relaxed in r²SCAN", "program": "dft"}, "notes": ["The remaining notes are on the crystal's structure and ground state.", "r²SCAN puts the magnetic metals Cr, Fe and Co too low in energy beside many of their compounds, so one that has been made can seem unstable, most of all where that element is among its competing phases.", "r²SCAN can give a metal moments that are too large, or that the real one lacks, and can choose the wrong order."], "structure": {"cell": {"a": 8.134, "b": 13.775, "c": 7.959}, "sites": [["Y", "2a", 0, 0, 0], ["Y", "2b", 0, 0.5, 0.4699], ["Y", "4c", 0.2354, 0, 0.6431], ["Y", "4d", 0, 0.2062, 0.5925], ["Y", "4d", 0, 0.294, 0.1106], ["Y", "8e", 0.2334, 0.3786, 0.7757], ["Co", "2a", 0, 0, 0.3754], ["Co", "2b", 0, 0.5, 0.9371], ["As", "8e", 0.2479, 0.1672, 0.8968]], "relaxed_in": "r²SCAN", "starting_structure": "a calculated one from the Alexandria database"}, "ground_state": {"method": "r²SCAN", "program": "dft", "energy_above_hull_meV_per_atom": 87, "magnetic_order": "ferrimagnetic"}, "notes_on_the_results": {"notes": ["The electrons settled in another state when they were calculated again.", "The remaining notes are on the crystal's structure and ground state.", "The crystal's relaxation began in space group P-62m with 9 atoms in the primitive cell, and didn't keep that symmetry.", "Against the structure on which the magnetic orders were first compared, the lowest one's relaxation shifts atoms by up to 0.31 Å."]}, "run_times": {"this_calculation": ["r²SCAN single point with electric field gradients, with its SCF unconverged, 2 runs (18 atoms, 432 k-points, spin-polarised): 8.5 to 30 min each on 16 vCPUs.", "r²SCAN single point with electric field gradients, 3 runs (18 atoms, 200 k-points, spin-polarised): 10 to 18 min each on 16 vCPUs, summing to 44 min.", "Together these used 22 vCPU-hours."]}}